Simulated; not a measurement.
{"formula": "Hf4InC2P", "space_group": "P-6m2", "property": "orbital make-up of the electronic states", "method": {"name": "r²SCAN, with Löwdin's projections of the states", "program": "our DFT code", "known_error": "In our tests on 61 crystals, our DFT code and VASP agreed within 0.05 eV on a centre and 1 point on a share nine times in ten, but another choice of orbitals often changes a share by 10 to 60% of itself, and typically moves a centre by 0.1 eV, or by 0.3 for an early metal's d and 0.7 for a metal's p."}, "notes": ["Our DFT code projects the states on free atoms' orbitals, made orthogonal by Löwdin's method, and our own script averages over energy, so counts and shares are approximate.", "A shell's centre is the mean energy of the middle 80% of its filled states, over all its element's atoms, and its marks are the means around their 10% and 90% points. Its count includes its share of the bonds, so a formally empty shell has one too.", "Energies are from the Fermi level, and states are counted down to −17 eV. A shell may have gaps between its marks, so its centre is a mean and needn't be a level. Weight in a distant band can pull a mark far out, and the centre too.", "Densities of states are of both spins, and are converged to about 5%, except beside narrow peaks and in dips. Those at the Fermi level are averaged over about 0.1 eV, so beside a steep edge they take in its tail.", "The rest of the states lies in shells that aren't named, such as most elements' outer s, or in no orbital, as between the atoms. Most metals' empty p shells aren't projected on, so their neighbours' counts and shares take in part of that weight.", "These states are calculated without spin–orbit coupling, which would split Hf 5d and In 5p."], "values": {"filled_shells": {"Hf 5d": {"electrons_per_atom": 2.9, "centre_eV": null, "lower_mark_eV": null, "upper_mark_eV": -0.5}, "In 5s": {"electrons_per_atom": 1.2, "centre_eV": -5.38, "lower_mark_eV": -7.9, "upper_mark_eV": -2.4}, "In 5p": {"electrons_per_atom": 2.3, "centre_eV": -2.42, "lower_mark_eV": -6.5, "upper_mark_eV": -0.8}, "C 2p": {"electrons_per_atom": 3.4, "centre_eV": -3.4, "lower_mark_eV": -5.2, "upper_mark_eV": -2.2}, "P 3p": {"electrons_per_atom": 3.8, "centre_eV": -3.15, "lower_mark_eV": -5.5, "upper_mark_eV": -0.8}}, "states_at_the_fermi_level_per_eV_per_atom": 0.36, "mean_states_per_eV_per_atom_in_ranges_from_the_fermi_level": {"−1.5 to 0 eV": 0.48, "−0.3 to 0 eV": 0.37, "0 to 0.3 eV": 0.32, "0 to 1.5 eV": 0.25}, "shares_at_the_fermi_level_percent": {"Hf 5d": 78, "P 3p": 6, "In 5p": 6, "C 2p": 5, "In 5s": 1, "the rest": 4}, "states_at_the_fermi_level_per_eV_per_atom_of_its_element": {"Hf 5d": 0.56, "In 5s": 0.027, "In 5p": 0.16, "C 2p": 0.07, "P 3p": 0.19}}, "structure": {"cell": {"a": 3.367, "c": 13.368}, "sites": [["Hf", "2g", 0, 0, 0.368], ["Hf", "2h", "1/3", "2/3", 0.1829], ["In", "1a", 0, 0, 0], ["C", "2i", "2/3", "1/3", 0.2723], ["P", "1d", "1/3", "2/3", 0.5]], "relaxed_in": "r²SCAN", "starting_structure": "a calculated one from the Open Quantum Materials Database"}, "ground_state": {"method": "r²SCAN", "program": "our DFT code", "energy_above_hull_meV_per_atom": 47, "magnetic_order": "none"}, "notes_on_the_results": {"notes": ["Part of Hf 5d lies far down, among the s bands, which pull its lower mark down to −8.8 eV, and can pull its centre too, which comes out at −3.08 eV, so neither is given as a value.", "Within 1.5 eV of the Fermi level the density of states, per eV and atom and averaged over about 0.1 eV, is highest (0.88) at −1.25 eV. It stays above half of that from −1.58 to −1.12 eV, which reaches beyond those 1.5 eV. Within 1.5 eV of the Fermi level it is lowest (0.15) at +0.90 eV."]}, "run_times": {"this_property": ["Our DFT code, r²SCAN single point with density of states (8 atoms, 432 k-points, 2,420-point k-mesh for the density of states): 64 s on 4 vCPUs (AMD EPYC)."]}}